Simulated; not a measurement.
{"reaction": "Fe(CO)4(py) → Fe(CO)3(py) + CO", "what": "Loss of CO from tetracarbonyl(pyridine)iron as a neutral molecule, in the gas", "ligands": {"CO": "carbonyl", "py": "pyridine"}, "about": "Each species is calculated as one uncharged molecule in vacuum, in its lowest form found, whatever its form in a real solid, liquid or vapour. Molecules are chosen to fill series, and some have never been made.", "series": ["Loss of CO from Fe(CO)4Z (Z neutral) as a neutral molecule, in the gas"], "method": {"program": "The DFT code, in Gaussian basis sets, with all electrons and scalar relativity (X2C).", "structures": "Shapes, conformers and spins were searched with the learned potential OrbMol-v2. The lowest few of each spin were then relaxed in PBE0-D3(BJ), which also gave the harmonic vibrations. That used x2c-TZVPPall on C and H, and the energies' basis on other atoms.", "energies": "Single points on those structures, each with a search for lower electronic states, in x2c-TZVPPall (quadruple zeta from K on) with added diffuse functions, and with no counterpoise correction. Open shells are unrestricted, and so is a singlet where that lowers it. Each species has the spin that is lowest in ωB97M-V, which is the main method. ωB97M(2) is a double hybrid. Its second-order term can fail badly for a partly filled d shell, above all in the first row.", "CCSD(T)": "On restricted Hartree–Fock orbitals, in x2c-TZVPPall, plus MP2's change on going to x2c-QZVPPall with added diffuse functions. Hf to Hg instead have cc-pwCVTZ-PP and cc-pwCVQZ-PP, with core potentials. The valence is correlated, with any shells just under it, and the rest is frozen. It isn't extrapolated to a complete basis.", "thermal_terms": "An ideal gas at 1 bar, of rigid rotors with PBE0-D3(BJ)'s unscaled harmonic vibrations. The entropy of modes under about 100 cm⁻¹ is damped by Grimme's formula. Only one conformer counts, so entropies and free energies of floppy molecules are rough. All the methods share these terms, and the spin–orbit shift.", "charges_and_bond_orders": "Intrinsic charges and spin populations come from the DFT code's own form of intrinsic atomic orbitals, and bond orders are Wiberg–Mayer indices in similar orbitals.", "spin_orbit_coupling": "Only degenerate radicals' first-order lowering is counted, from their PBE0 orbitals, or for a free atom from the DFT code's built-in PBE atom."}, "check_against_measurements": "On 25 measured binding enthalpies of neutral ligands (mostly CO on transition metals, and amines and ethers on group 13), ωB97M-V is off by a mean of 13 kJ/mol (12%), and misses the marks that were set beforehand. Its changes between like molecules are 52% off, and 23 of the 27 clear ones have the right sign. The other methods' mean errors are PBE0-D3(BJ) 14% (a miss), r²SCAN-D4 17% (a miss), ωB97M(2) 27% (a miss), CCSD(T) 9.9% on 18. CCSD(T)'s leaves out 2 cases with a free Cu atom or opposed spins, withheld by a rule made after this check showed that such values can be far off.", "check_of_the_search": "Of 139 random reactions that were searched again, with 2.5 times the effort and other random starts, 0 of 263 species and 2 of 32 saddles came out over 4 kJ/mol lower. The largest fall in a barrier was 41 kJ/mol (13%). The reaction enthalpies moved by a mean of 0.1 kJ/mol (0.04%). That leaves out 1 whose repeat hadn't ended.", "doubts": ["Some of these results are doubtful; see the notes after them."], "products_less_reactants": {"enthalpy_at_298_K_kJ_per_mol": {"ωB97M-V": 97.9, "PBE0-D3(BJ)": 113.9, "r²SCAN-D4": 144.3, "ωB97M(2)": 216.0, "CCSD(T)": 135.9}, "agreement": "The 5 values agree on its sign. They span 118 kJ/mol, or 121% of ωB97M-V's.", "its_parts_kJ_per_mol": {"ωB97M-V electronic energy": 108.3, "spin–orbit shift": 0.0, "PBE0-D3(BJ) zero-point energy": -16.0, "heating to 298 K": 5.6}, "PBE0-D3(BJ)_entropy_at_298_K_J_per_mol_K": 195, "ωB97M-V_Gibbs_energy_at_1_bar_kJ_per_mol": {"298 K": 40, "500 K": 1, "700 K": -38}, "D3(BJ)_dispersion's_part_of_PBE0's_value_kJ_per_mol": 14.4}, "the_broken_bond_in_PBE0-D3(BJ)": {"ligand": "CO", "distances_Å": {"Fe–C": 1.787}, "bond_order": 0.8, "relaxed_force_constant_N_per_m": 278, "ligand's_intrinsic_charge_e": -0.21, "ligand's_Bader_charge_e": -0.25, "electronic_energy_to_part_the_unrelaxed_fragments_kJ_per_mol": 213, "their_relaxation_afterwards_kJ_per_mol": {"the rest": -87, "the ligand": -3}}, "ceilings_on_the_rate": {"method": "A rough ceiling, as no path was searched: the equilibrium constant, times the rate at which the two products would rejoin if every collision of hard spheres 5 Å across did so, and at most kT/h. A barrier to rejoining, a change of spin or the need to line up makes the real rate lower, perhaps by powers of ten. It's the forward rate alone, in the high-pressure limit, so a small molecule at a reactor's pressure can be far slower, and a surface far faster. The rates aren't checked against measurements, and an error of 10 kJ/mol changes one 8-fold at 300 °C. The methods share their entropies, whose error can be tenfold too, and isn't in the spread.", "200 °C": {"log10_of_the_rate_per_s": {"ωB97M-V": 9.2, "PBE0-D3(BJ)": 7.5, "r²SCAN-D4": 4.1, "ωB97M(2)": -3.8, "CCSD(T)": 5.1}, "spread_across_methods_in_powers_of_ten": 13.0, "in_ωB97M-V": {"set_by": "the products' parting", "ΔH_kJ_per_mol": 98, "log10_of_the_prefactor_of_exp(−ΔH/RT)_per_s": 20.1}}, "300 °C": {"log10_of_the_rate_per_s": {"ωB97M-V": 11.1, "PBE0-D3(BJ)": 9.6, "r²SCAN-D4": 6.9, "ωB97M(2)": 0.3, "CCSD(T)": 7.6}, "spread_across_methods_in_powers_of_ten": 10.8, "in_ωB97M-V": {"set_by": "the products' parting", "ΔH_kJ_per_mol": 97, "log10_of_the_prefactor_of_exp(−ΔH/RT)_per_s": 20.0}}, "400 °C": {"log10_of_the_rate_per_s": {"ωB97M-V": 12.4, "PBE0-D3(BJ)": 11.1, "r²SCAN-D4": 8.8, "ωB97M(2)": 3.2, "CCSD(T)": 9.4}, "spread_across_methods_in_powers_of_ten": 9.2, "in_ωB97M-V": {"set_by": "the products' parting", "ΔH_kJ_per_mol": 97, "log10_of_the_prefactor_of_exp(−ΔH/RT)_per_s": 19.9}}}, "species": [{"species": "Fe(CO)4(py)", "name": "tetracarbonyl(pyridine)iron", "formula": "C9H5FeNO4", "spin": "singlet", "spins_tried": ["singlet", "triplet"], "starts_relaxed": {"by the learned potential": 30, "by DFT, until clearly higher": 3}, "in_PBE0-D3(BJ)": {"bonds_to_the_centre": [{"ligand": "CO", "count": 3, "distances_Å": {"Fe–C": 1.786}, "bond_order": 0.8, "relaxed_force_constant_N_per_m": 278, "ligand's_intrinsic_charge_e": -0.21}, {"ligand": "CO", "count": 1, "distances_Å": {"Fe–C": 1.758}, "bond_order": 0.9, "relaxed_force_constant_N_per_m": 329, "ligand's_intrinsic_charge_e": -0.1}, {"ligand": "py", "count": 1, "distances_Å": {"Fe–N": 2.042}, "bond_order": 0.32, "relaxed_force_constant_N_per_m": 142, "ligand's_intrinsic_charge_e": 0.21}], "angles_degrees": {"C–Fe–C": [89, 90, 118, 119, 123], "C–Fe–N": [88, 89, 94, 176]}, "centre's_charge_e": {"intrinsic": 0.55, "Bader": 0.78}, "dipole_moment_D": 6.61, "highest_filled_level_eV": -6.17, "orbital_gap_eV": 4.15, "zero_point_energy_kJ_per_mol": 331.3, "entropy_at_298_K_J_per_mol_K": 506, "strongest_harmonic_infrared_bands_[cm⁻¹,km/mol]": [[661, 199], [667, 60], [2055, 2672], [2084, 523], [2153, 416]], "atoms_Å": "Fe 0.000 0.000 0.000; C 0.164 1.425 -1.065; O 0.262 2.333 -1.754; C 1.393 -0.829 0.753; O 2.281 -1.365 1.234; C 0.141 -1.054 -1.400; O 0.241 -1.735 -2.309; C -1.639 -0.637 0.291; O -2.687 -1.077 0.435; C -1.052 1.307 2.486; C -1.059 2.159 3.574; C 0.020 3.000 3.780; C 1.069 2.950 2.878; C 0.999 2.070 1.815; N -0.044 1.256 1.610; H -1.884 0.642 2.308; H -1.907 2.152 4.245; H 0.045 3.678 4.624; H 1.940 3.581 2.986; H 1.799 2.002 1.092"}}, {"species": "Fe(CO)3(py)", "name": "tricarbonyl(pyridine)iron", "formula": "C8H5FeNO3", "spin": "triplet", "⟨S²⟩_in_ωB97M-V": 2.079, "spins_tried": ["singlet", "triplet"], "electronic_energies_of_other_low_spins_over_this_one_kJ_per_mol": {"singlet": {"ωB97M-V": 51.4, "PBE0-D3(BJ)": 50.1, "r²SCAN-D4": 33.1, "ωB97M(2)": -52.4}}, "starts_relaxed": {"by the learned potential": 50, "by DFT, until clearly higher": 6}, "in_PBE0-D3(BJ)": {"bonds_to_the_centre": [{"ligand": "CO", "count": 3, "distances_Å": {"Fe–C": 1.813}, "bond_order": 0.86, "relaxed_force_constant_N_per_m": 240, "ligand's_intrinsic_charge_e": -0.26}, {"ligand": "py", "count": 1, "distances_Å": {"Fe–N": 2.035}, "bond_order": 0.26, "relaxed_force_constant_N_per_m": 128, "ligand's_intrinsic_charge_e": 0.13}], "angles_degrees": {"C–Fe–C": [98], "C–Fe–N": [118, 121]}, "centre's_charge_e": {"intrinsic": 0.66, "Bader": 0.81}, "centre's_intrinsic_spin_population": 2.0, "dipole_moment_D": 8.57, "highest_filled_level_eV": -5.53, "orbital_gap_eV": 3.19, "zero_point_energy_kJ_per_mol": 302.0, "entropy_at_298_K_J_per_mol_K": 503, "strongest_harmonic_infrared_bands_[cm⁻¹,km/mol]": [[483, 64], [715, 49], [1490, 35], [2034, 2754], [2121, 490]], "atoms_Å": "Fe 0.000 0.000 0.000; C -0.469 0.415 -1.701; O -0.731 0.698 -2.779; C 0.405 1.677 0.556; O 0.684 2.741 0.875; C 1.691 -0.554 -0.345; O 2.764 -0.880 -0.578; C -0.709 -2.352 1.650; C -1.483 -3.194 2.425; C -2.799 -2.848 2.679; C -3.291 -1.669 2.144; C -2.453 -0.882 1.379; N -1.179 -1.212 1.132; H 0.325 -2.584 1.427; H -1.052 -4.104 2.820; H -3.432 -3.487 3.282; H -4.313 -1.356 2.313; H -2.798 0.046 0.943"}}, {"species": "CO", "name": "carbon monoxide", "formula": "CO", "smiles": "[C-]#[O+]", "spin": "singlet"}], "notes_on_the_results": {"doubts": ["ωB97M-V's reaction energy is 38 kJ/mol below CCSD(T)'s 146 (both electronic), so the main value is unsure.", "The reaction energy by ωB97M(2) lies 72 kJ/mol outside the range of ωB97M-V, PBE0-D3(BJ) and r²SCAN-D4. Either side may be wrong, as where one determinant describes a species badly.", "The methods disagree on the spin of Fe(CO)3(py): the singlet is lower in ωB97M(2). Every value is for the triplet.", "CCSD(T) is unsure for Fe(CO)3(py), whose T1 diagnostic is 0.046."]}, "run_times": ["search over shapes, conformers and spins, with the learned potential OrbMol-v2, 3 runs (2 to 20 atoms): 11 to 256 s each on 4 vCPUs (AMD EPYC, Intel Xeon).", "PBE0-D3(BJ) relaxations and vibrations, in the DFT code (20 atoms): 1,076 s on 16 vCPUs (Intel Xeon).", "single points in four functionals, with PBE0's charges and bond orders, in the DFT code (20 atoms): 405 s on 16 vCPUs (AMD EPYC).", "PBE0-D3(BJ) relaxations and vibrations, in the DFT code (18 atoms): 4,301 s on 8 vCPUs (AMD EPYC).", "single points in four functionals, with PBE0's charges and bond orders, in the DFT code, 2 runs (18 atoms): 494 to 1,090 s each on 8 vCPUs (AMD EPYC).", "PBE0-D3(BJ) relaxations and vibrations, in the DFT code (2 atoms): 6 s on 4 vCPUs (AMD EPYC).", "single points in four functionals, with PBE0's charges and bond orders, in the DFT code (2 atoms): 9 s on 4 vCPUs (AMD EPYC).", "CCSD(T) in a triple-zeta basis, and MP2 in a quadruple-zeta one, in the DFT code, 2 runs (18 to 20 atoms): 60 to 345 s each on one H200.", "CCSD(T) in a triple-zeta basis, and MP2 in a quadruple-zeta one, in the DFT code (2 atoms): 3 s on 4 vCPUs (AMD EPYC).", "PBE0-D3(BJ) single points of the two unrelaxed fragments, in the DFT code (18 atoms): 28 s on 8 vCPUs (AMD EPYC)."]}